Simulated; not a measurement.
{"formula": "Mn3Rh", "space_group": "Pm-3m", "property": "phonon-limited electrical resistivity", "method": {"name": "An attempt at harmonic phonons and their coupling to each spin's electrons by linear response in PBEsol, without spin–orbit coupling, and then at the Boltzmann equation with the spins held as they came out, whose result our own script scales to the converged plasma energies", "program": "dft"}, "notes": ["Magnons and disorder of the spins are left out. They add to the resistivity and mix the two spins' currents, the more so the nearer the ordering temperature is, which isn't calculated here.", "These numbers are for spins that are held in order, which can itself make directions differ. If the real crystal orders only below 300 K, or not at all, then at 300 K its current isn't polarised, and any disordered moments may scatter more than the phonons do.", "It's in PBEsol since we don't run r²SCAN's linear response on magnets.", "The remaining notes are on the crystal's structure and ground state.", "r²SCAN can give a metal moments that are too large, or that the real one lacks, and can choose the wrong order.", "r²SCAN's large moments on Mn made several metals' volumes over 5% too large in our tests."], "caution": "Some of these results are doubtful; see the notes after them.", "structure": {"cell": {"a": 3.83}, "sites": [["Mn", "3c", 0, 0.5, 0.5], ["Rh", "1a", 0, 0, 0]], "relaxed_in": "r²SCAN", "starting_structure": "a measured one from the Crystallography Open Database"}, "values": {"resistivity_300K_microohm_cm": null}, "ground_state": {"method": "r²SCAN", "program": "dft", "energy_above_hull_meV_per_atom": 0, "magnetic_order": "ferrimagnetic"}, "notes_on_the_results": {"notes": ["No value is given. PBEsol loses or turns 46% of its moments, so the response would be of another state than the ground state's. Either state may be the real one.", "The run's numbers follow all the same. They may be far off.", "The DFT code relaxed the crystal again in PBEsol, starting from the ground state's magnetic order, where its volume is 16.0% smaller. The moments within its atoms' spheres are 47% below the ground state's, and its net moment is 1.37 μB per formula unit, against the ground state's 3.87. Linear response gave its harmonic phonons and their coupling to each spin's electrons, on a mesh that stands for a supercell 13 Å wide.", "With the spins held as they came out, the Boltzmann equation gives a perfect crystal 18.2 μΩ cm from phonons at 300 K, as the inverse of its mean conductivity. It is 19.5 in the plane of a and b, and 16.0 along c. The mean free path, weighted by the current, is 5.05 nm.", "Carriers, in PBEsol: those of the majority spin have a plasma energy of 3.42 eV and 0.34 states per eV per atom, with λ = 0.40 and λ_tr = 0.45. Those of the minority have a plasma energy of 4.59 eV and 0.51 states per eV per atom, with λ = 0.68 and λ_tr = 0.69. λ_tr counts each collision by how much it turns the current.", "By Ziman's formula, each spin's conductivity goes as its plasma energy squared over λ_tr. If only phonons scatter, and no collision flips a spin, the current's spin polarisation is then −7%.", "By Drude's formula, the resistivity is scaled from the plasma energies on the Fermi surface's mesh to the converged ones. On half as many points along each axis of that mesh, it differs by up to 2%. For any spin that carries much of the current, the full mesh's density of states is within 3% of the converged one. The phonons' own mesh wasn't refined. At q = (0.5, 0, 0), q = (0.5, 0, 0.5), q = (0.5, 0.5, 0) and q = (0.5, 0.5, 0.5) in the reciprocal axes of the cell that is given, where a distortion would double the primitive cell, the phonons are merely interpolated, so an instability there could be missed.", "The remaining notes are on the crystal's structure and ground state.", "A non-collinear magnetic order, of which none was calculated, is likely to be lower.", "In its magnetic order, a distortion strains the crystal by up to 2.4%, which is averaged out in the structure that is given."], "on_the_method": {"known_error": "It leaves out magnons and disorder of the spins, and in our tests it gave 0.24 to 0.79 times the measured resistivities of seven magnets that are ordered at 300 K, and Fe's current a polarisation of 21%, against 77% measured in a film (arXiv:2412.20531). Those runs had passed the checks that this one failed."}}, "run_times": {"this_property": ["PBEsol single point (4 atoms, 150 k-points, spin-polarised): 5 s on 4 vCPUs (Intel Xeon).", "PBEsol relaxation, 2 runs (4 atoms, spin-polarised): 10 s (768 k-points, 4 steps) and 16 s (640 k-points, 8 steps) on 4 vCPUs (Intel Xeon).", "PBEsol relaxation (4 atoms, 4,212 k-points, spin-polarised, 5 steps): 9 s on 16 vCPUs (AMD EPYC).", "PBEsol DFPT electron–phonon coupling with its ground state and Boltzmann resistivity (4 atoms, 972 k-points, 36-point q-mesh, 18,432-point fine k- and q-mesh, spin-polarised): 19 min on 60 vCPUs (Intel Xeon).", "Together these used 19 vCPU-hours."]}}